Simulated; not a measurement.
{"formula": "Fr2LiYI6", "space_group": "Fm-3m", "property": "refractive index and optical absorption", "method": {"name": "r²SCAN+rVV10 by independent particles, moved to HSE06's gap, without excitons, local fields, phonons or spin–orbit coupling", "program": "dft", "known_error": "In our tests on 54 crystals with direct gaps over 1.2 eV, it missed the refractive index measured below the gap by 3% on average, while Abbe numbers were about a quarter too high, and absorption near the edge was often only half the measured."}, "notes": ["If p, d or f levels of I form a band edge, spin–orbit coupling mixes them, which can brighten a weak or forbidden transition, though not one that parity forbids.", "The onsets share the error of HSE06's gap. In our tests on 150 semiconductors to which it gave 1 to 4 eV, HSE06 missed the measured gap by 0.3 eV on average, and was up to about 1 eV too narrow in ionic ones.", "The remaining notes are on the crystal's structure and ground state.", "Nearly all the compounds of Fr from which the hull is built are copies of like elements' compounds, so a missing competing phase is likelier than usual.", "The gap of a halide in r²SCAN+rVV10 is typically 25 to 35% too narrow, by our tests.", "With spin–orbit coupling a gap in r²SCAN+rVV10 is usually too narrow, so it needn't be nearer the real one than the gap without."], "caution": "Some of these results are doubtful; see the notes after them.", "structure": {"cell": {"a": 11.903}, "sites": [["Fr", "8c", 0.25, 0.25, 0.25], ["Li", "4a", 0, 0, 0], ["Y", "4b", 0.5, 0.5, 0.5], ["I", "24e", 0.2479, 0, 0]], "relaxed_in": "r²SCAN+rVV10", "starting_structure": "a guess, made by putting other elements into another crystal's structure, with its cell estimated from like compounds, by learned potentials and a fit to DFT's volumes"}, "values": {"refractive_index_at_long_wavelengths": 1.97, "electronic_permittivity": 3.87, "refractive_index_at_589_nm": 2.03, "abbe_number": 19, "onset_of_direct_absorption_at_1_per_μm_eV": 4.17, "onset_above_band_gap_eV": 0.17, "onset_of_direct_absorption_at_10_per_μm_eV": 4.38, "direct_absorption_at_589_nm_per_μm": 0, "efficiency_of_an_ideal_solar_cell_0.5_μm_thick_by_direct_absorption_percent": 0.0}, "ground_state": {"method": "r²SCAN+rVV10", "program": "dft", "energy_above_hull_meV_per_atom": 0, "magnetic_order": "none"}, "notes_on_the_results": {"notes": ["Every transition is moved up by 0.60 eV, which makes the least direct gap 4.00 eV, as in HSE06. That is also its band gap.", "The transition across r²SCAN+rVV10's least direct gap, at Γ, is forbidden or nearly so: its Kane energy 2|p|²/m is under 0.01 eV. The first transition at that point whose mean Kane energy is 1 eV or more lies 0.27 eV higher.", "Up to 11 eV, the mean ε₂, smoothed by 0.1 eV, has peaks of 4.8 at 4.6 eV, 7.3 at 7.3 eV and 3.9 at 9.8 eV.", "Spin–orbit coupling, which is left out, narrows the least direct gap by 0.23 eV, and may move the onsets by as much."]}, "run_times": {"this_property": ["HSE06 single point with band energies (10 atoms, 16 k-points, bands at 2 k-points): 26 s on 32 vCPUs (Intel Xeon).", "r²SCAN+rVV10 single point with independent-particle optics, 2 runs (10 atoms, 4×4×4 k-mesh): 71 s (1 k-point for the optics, 33 empty bands) and 8.3 min (75 empty bands, k·p interpolation between the k-points) on 4 vCPUs (Intel Xeon).", "Together these used 52 vCPU-minutes."]}}